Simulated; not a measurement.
{"formula": "CuRhO3", "space_group": "Cmmm", "property": "magnetic moments under pressure", "method": {"name": "r²SCAN, from cells of slightly less and more volume with the shape and atoms relaxed, at 0 K", "program": "dft", "known_error": "In our tests of r²SCAN on three strongly magnetic metals, the net moment's fall with pressure was within 12% of the measured one in two of them, but three times too small in YFe₂, and in 29 crystals whose d ln m/d ln V was 1 or more, another meta-GGA found no magnetic order in half, and typically differed by a factor of two in the rest."}, "notes": ["The remaining notes are on the crystal's structure and ground state.", "r²SCAN binds monovalent Cu in oxides too weakly against divalent Cu and the metal, by about 0.1 eV for each Cu atom in our test against measurement. So it makes Cu₂O unstable against CuO and Cu, though the real one is stable.", "Without a U, r²SCAN can turn an insulating oxide or halide with moments into a metal.", "r²SCAN can give a metal moments that are too large, or that the real one lacks, and can choose the wrong order."], "caution": "The crystal's structure or ground state is in some doubt; see the notes after the results.", "values": {"log_moment_slope_with_log_volume": 2.97, "hydrostatic_bulk_modulus_GPa": 206}, "structure": {"cell": {"a": 7.037, "b": 9.651, "c": 3.055}, "sites": [["Cu", "2a", 0, 0, 0], ["Cu", "2b", 0.5, 0, 0], ["Rh", "4f", 0.25, 0.25, 0.5], ["O", "4j", 0, 0.1405, 0.5], ["O", "8p", 0.1882, 0.3705, 0]], "relaxed_in": "r²SCAN", "starting_structure": "a calculated one from the Alexandria database"}, "ground_state": {"method": "r²SCAN", "program": "dft", "energy_above_hull_meV_per_atom": 46, "magnetic_order": "ferromagnetic", "kind_of_order_is_decided_in_this_method": false}, "notes_on_the_results": {"notes": ["With 2% less and more volume (steps of 0.02 in ln V), and the shape and atoms relaxed, in the same magnetic order, the pressure changes by +4.30 and −3.95 GPa, which is a bulk modulus of 206 GPa. Each 1% of volume changes a by 0.48%, b by 0.23% and c by 0.30%.", "The integral of the spin density's size, which is 0.18 μB per atom, changes by −6.43% when squeezed and by +5.45% when stretched, so d ln m/d ln V is 2.97. The net moment changes by −0.043 and +0.033 μB per formula unit.", "The remaining notes are on the crystal's structure and ground state.", "The magnetic order is undecided, since the lowest states are too close to rank with confidence."]}, "run_times": {"this_property": ["r²SCAN relaxation in a fixed cell, 6 runs (10 atoms, 784 k-points, spin-polarised): from 12 s (3 steps) to 47 s (4 steps) on 16 vCPUs, summing to 2.7 min."]}}